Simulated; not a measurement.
{"formula": "Ca2ScUO6", "space_group": "P2_1/c", "property": "relaxed structure and formation energy", "method": {"name": "r²SCAN+U (U = 1 eV on uranium)", "program": "dft", "known_error": "On oxides and halides of Ce and uranium in our tests, it missed measured formation enthalpies by 0.04 eV per atom on average."}, "notes": ["A learned potential took the relaxation's first steps, and DFT finished it. No distortion of lower symmetry was looked for, except any that an order of spins or orbitals brings, so the crystal may be unstable against one.", "The values with spin–orbit coupling rest on a further run, with no atom moved and the spins started along c. All the others leave it out.", "The hull is built from a list of measured and predicted phases of these elements, in the same method. Most of those were relaxed by a learned potential and then loosely by DFT, which in a few left the potential's cell as it was.", "The energies of the metals with a U, and of O₂, F₂ and Cl₂, each have a shift that is fitted to measured formation enthalpies.", "A label such as O1 counts that element's sites, in the structure's order.", "Our list of phases has no other structure of this formula, so none was compared.", "The moments on uranium are the spins alone, without the orbital moment, which opposes the spin and is usually as large or larger. The real moments on uranium, and their order, may be quite different, or they may vanish.", "Uranium has no stable isotope, so this crystal is radioactive.", "The formation energy isn't corrected for spin–orbit coupling.", "In our tests on UO₂, CeO₂ and CeF₃, the gap in r²SCAN+U was about 1 to 3 eV too narrow (against the measured gaps in Chen and Kaltsoyannis, J. Phys. Chem. C 126, 11426, 2022; Lukens et al., Chemical Science, 2023; and Itoh et al., Journal of Luminescence, 2009).", "With spin–orbit coupling a gap in r²SCAN+U is usually too narrow, so it needn't be nearer the real one than the gap without.", "r²SCAN+U can choose the wrong magnetic order, or give one to a crystal that really has none."], "caution": "Some of these results are doubtful; see the notes after them.", "structure": {"cell": {"a": 5.633, "b": 5.831, "c": 9.845, "beta": 124.5}, "sites": [["Ca", "4e", 0.2338, 0.0532, 0.7491], ["Sc", "2a", 0, 0, 0], ["U", "2d", 0.5, 0, 0.5], ["O", "4e", 0.1338, 0.1998, 0.44], ["O", "4e", 0.2386, 0.6975, 0.4377], ["O", "4e", 0.3624, 0.0478, 0.2476]], "relaxed_in": "r²SCAN+U (U = 1 eV on uranium)", "before_relaxation": {"source": "a calculated one from the Alexandria database", "space_group": "P2_1/c", "cell": {"a": 5.675, "b": 5.868, "c": 9.926, "beta": 124.56}, "sites": [["Ca", "4e", 0.235, 0.0514, 0.7493], ["Sc", "2a", 0, 0, 0], ["U", "2d", 0.5, 0, 0.5], ["O", "4e", 0.1361, 0.1993, 0.4411], ["O", "4e", 0.24, 0.6981, 0.4387], ["O", "4e", 0.3614, 0.0467, 0.2484]]}}, "values": {"formation_energy_eV_per_atom": -3.614, "energy_above_hull_meV_per_atom": 0, "band_gap_eV": 2.6, "gap_is_direct": true, "least_direct_gap_eV": 2.6, "density_g_per_cm3": 5.72, "volume_Å3_per_atom": 13.32, "magnetic_order": "ferromagnetic", "kind_of_order_is_decided_in_this_method": false, "net_moment_μB_per_formula_unit": 1.0, "band_gap_with_spin_orbit_eV": 2.37, "dimensions_of_bonding": 3, "is_polar": false, "nearest_neighbours_Å": {"Sc–O": 2.11, "U–O": 2.14, "Ca–O": 2.33}, "neighbours": {"Ca": "8 O at 2.33 to 2.94 Å [1 more O at 3.43 Å]", "Sc": "6 O (2 at 2.11, 2 at 2.12 and 2 at 2.13 Å) [ScO₆ octahedron]", "U": "6 O (2 at 2.14, 2 at 2.15 and 2 at 2.16 Å) [UO₆ octahedron]", "O1": "1 Sc at 2.12 Å, 1 U at 2.14 Å and 3 Ca (1 at 2.36, 1 at 2.67 and 1 at 2.89 Å)", "O2": "1 Sc at 2.11 Å, 1 U at 2.15 Å and 3 Ca (1 at 2.35, 1 at 2.65 and 1 at 2.94 Å)", "O3": "1 Sc at 2.13 Å, 1 U at 2.16 Å and 2 Ca at 2.33 and 2.44 Å"}, "shortest_distances_of_other_pairs_Å": {"Ca–Sc": 3.3, "Ca–U": 3.31, "Ca–Ca": 3.94}, "lowest_mixture_of_other_formulas": [{"formula": "Ca2U2O7", "space_group": "P-1", "share_of_atoms": 0.55, "formation_energy_eV_per_atom": -3.559, "structure_is_by_analogy": true}, {"formula": "CaSc2O4", "space_group": "Pnma", "share_of_atoms": 0.35, "formation_energy_eV_per_atom": -3.776, "structure_is_from": "the Materials Project"}, {"formula": "CaO", "space_group": "Fm-3m", "share_of_atoms": 0.1, "formation_energy_eV_per_atom": -3.293, "structure_is_from": "the Materials Project"}], "energy_above_that_mixture_meV_per_atom": -6}, "notes_on_the_results": {"notes": ["Another state ties with parallel spins, which are shown by convention.", "The lowest orders that were compared lie within 1 meV per magnetic atom of each other, so in this method the crystal would order only below about 10 K, if at all, unless other pairs of spins couple more strongly.", "Through its 8 O, Ca shares faces with 1 Sc and 1 U, edges with 4 Ca, 2 Sc and 2 U, and corners with 6 Ca, 1 Sc and 1 U. Through its 6 O, Sc shares faces with 2 Ca, edges with 4 Ca, and corners with 2 Ca and 6 U. Through its 6 O, U shares faces with 2 Ca, edges with 4 Ca, and corners with 2 Ca and 6 Sc.", "The formation energy is relative to fcc Ca, hcp Sc (ferromagnetic in r²SCAN, unlike the real metal; the moments lower that metal by about 40 meV per Sc atom), uranium's fitted energy and O₂'s fitted energy.", "The relaxed crystal is itself among the listed phases, one from Alexandria.", "The magnetic order is undecided, since the lowest states are too close to rank with confidence.", "The gap depends on the order: in r²SCAN+U and on the same k-points, another state, with opposed spins and no net moment, has a gap that is 0.14 eV wider.", "Occupations of the f shells' natural orbitals, out of 1 for each spin, with U = 1 eV on uranium: U, majority 1.00, 0.23 × 2, 0.22, 0.09, 0.08 × 2 and minority 0.18, 0.17 × 2, 0.08 × 3, 0.00. These 5f orbitals are found without spin–orbit coupling, which would mix them, so the real states are combinations of them.", "The electrons with a U may settle in several states, and this is the lowest that a search found in this cell.", "The band gap is direct, at the zone-boundary point k = (0.5, 0, 0). Both edges of the gap belong to the majority spin. The valence bands are as high at Γ, to within 0.01 eV. Here k is in the reciprocal axes of the conventional cell."]}, "run_times": {"relaxation_and_ground_state": ["The learned potential PET-OMat, first guess at the structure, which DFT may not use (20 atoms): 8 s on 4 vCPUs (AMD EPYC).", "r²SCAN+U single point, 8 runs (20 atoms): from 19 s (36 k-points, light settings) to 85 s (36 k-points, spin-polarised) on 4 vCPUs (Intel Xeon), summing to 6.4 min.", "r²SCAN+U single point, 10 runs (spin-polarised): from 14 s (20 atoms, 36 k-points, light settings) to 1.9 min (40 atoms, 80 k-points) on 16 vCPUs, summing to 6.9 min.", "r²SCAN+U search for the lowest filling of the orbitals, 2 runs (20 atoms, 12 k-points, spin-polarised, light settings): 24 s to 4.6 min each on 4 vCPUs (Intel Xeon).", "r²SCAN+U relaxation (20 atoms, 36 k-points, spin-polarised, 6 steps): 1.8 min on 16 vCPUs (Intel Xeon).", "r²SCAN+U single point with band energies, 4 runs (20 atoms, spin-polarised): from 26 s (24 k-points, bands at 15 k-points) to 58 s (160 k-points, bands at 10 k-points) on 16 vCPUs (Intel Xeon), summing to 3.1 min.", "r²SCAN+U+SOC single point with band energies, 2 runs (20 atoms, 24 k-points): 2.0 min (bands at 15 k-points) and 14 min (with a search for the band edges over many further k-points) on 16 vCPUs (Intel Xeon).", "Together these used 8.3 vCPU-hours."]}}